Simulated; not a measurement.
{"formula": "Y2ScZn6", "space_group": "P6/mmm", "property": "Bader charges", "method": {"name": "r²SCAN, with Bader's analysis of the density", "program": "our DFT code", "known_error": "In our tests on over 100 crystals, our DFT code's and VASP's mean charges of an element differed by 0.01 e in the median, and by about 0.3 e at most, in perchlorates, where our DFT code's match a calculation with all the electrons."}, "notes": ["A Bader charge is not an oxidation state: in a salt it's usually smaller, and in an alloy it also counts how the atoms share the space.", "Our own script averages the atoms' charges, and gives any maximum of the density on a bond between two like atoms of a non-metal or metalloid to those atoms.", "Electrons between the atoms, as in an electride, count as an atom's unless the density has a maximum there."], "values": {"mean_charges_e": {"Y": 1.62, "Sc": 1.55, "Zn": -0.8}, "mean_basin_volumes_Å3": {"Y": 16.1, "Sc": 12.7, "Zn": 21.1}}, "structure": {"cell": {"a": 7.589, "c": 3.436}, "sites": [["Y", "2c", "1/3", "2/3", 0], ["Sc", "1a", 0, 0, 0], ["Zn", "6k", 0.3281, 0, 0.5]], "relaxed_in": "r²SCAN", "starting_structure": "a calculated one from the Alexandria database"}, "ground_state": {"method": "r²SCAN", "program": "our DFT code", "energy_above_hull_meV_per_atom": 31, "magnetic_order": "none"}, "run_times": {"this_property": ["Our DFT code, r²SCAN single point with Bader charges (9 atoms, 735 k-points): 22 s on 4 vCPUs (AMD EPYC)."]}}